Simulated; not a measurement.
{"formula": "PbSn(PO4)2", "space_group": "P2_1/c", "property": "Mössbauer parameters", "of": {"nucleus": "119Sn"}, "method": {"name": "r²SCAN", "program": "dft", "known_error": "In our tests its isomer shifts missed 27 measured ones by 0.12 mm/s on average, and its splittings were typically a quarter off, and too large for tin(II)."}, "notes": ["The parameters are for atoms at rest. Velocities are for the γ ray of 23.87 keV. The splitting has the sign of eQVzz, for the excited level's tabulated quadrupole moment Q of −132 mb (Stone, IAEA, INDC(NDS)-0833, 2021).", "The isomer shift is against CaSnO₃ or SnO₂, from the density at the nucleus by a straight line that is fitted to the measured shifts of 27 sites. How well it ranks similar crystals hasn't been tested.", "Spin–orbit coupling is left out, which can move the gradients at and beside Pb and Sn. In our tests it moved some heavy elements' by next to nothing, and Bi's in Bi₂Se₃ by over half.", "The remaining notes are on the crystal's structure and ground state.", "The gap in r²SCAN is typically 20 to 30% too narrow, by our tests.", "With spin–orbit coupling a gap in r²SCAN is usually too narrow, so it needn't be nearer the real one than the gap without."], "caution": "The crystal's structure or ground state is in some doubt; see the notes after the results.", "structure": {"cell": {"a": 4.856, "b": 14.801, "c": 9.897, "beta": 116.52}, "sites": [["Pb", "4e", 0.1218, 0.0988, 0.4081], ["Sn", "4e", 0.1857, 0.1418, 0.9506], ["P", "4e", 0.1744, 0.7367, 0.8894], ["P", "4e", 0.4485, 0.5239, 0.7038], ["O", "4e", 0.021, 0.6787, 0.4173], ["O", "4e", 0.0681, 0.7336, 0.716], ["O", "4e", 0.1044, 0.5388, 0.662], ["O", "4e", 0.1081, 0.6502, 0.949], ["O", "4e", 0.3695, 0.0046, 0.627], ["O", "4e", 0.4316, 0.1091, 0.8387], ["O", "4e", 0.4698, 0.2486, 0.5365], ["O", "4e", 0.4798, 0.0617, 0.1227]], "relaxed_in": "r²SCAN", "starting_structure": "a calculated one from the Materials Project"}, "values": {"sites": {"Sn": {"isomer_shift_mm_per_s": -0.19, "quadrupole_splitting_mm_per_s": 0.18, "Vzz_1e21_V_per_m2": -2.13, "asymmetry": 0.55, "Vzz_axis": "at 43° to its shortest bond (to O)"}}}, "ground_state": {"method": "r²SCAN", "program": "dft", "energy_above_hull_meV_per_atom": 0, "magnetic_order": "none"}, "notes_on_the_results": {"notes": ["By Löwdin's projections, Sn's valence shell holds 0.76 s and 1.38 p electrons, of which the p orbital along the axis of Vzz holds 0.46 electrons, and the two across it 0.46 each on average. These counts move charge from anions to cations, so they compare only between sites with like neighbours, and to about 0.03 electron. In our tests an imbalance of under 0.2 electron followed the gradient poorly. In a few test crystals an s electron was worth about +3.6 mm/s of shift, and a p electron −0.4.", "The remaining notes are on the crystal's structure and ground state.", "The ground state's band edges weren't searched for again with spin–orbit coupling, so its gap with that may be too wide."]}, "run_times": {"this_property": ["r²SCAN single point with electric field gradients (48 atoms, 64 k-points): 28 s on 16 vCPUs (AMD EPYC).", "r²SCAN single point (48 atoms, 64 k-points): 40 s on 16 vCPUs (AMD EPYC).", "Together these used 18 vCPU-minutes."]}}